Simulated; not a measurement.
{"formula": "Mo2CrGa", "space_group": "Ama2", "property": "altermagnetism and spin splitting", "method": {"name": "r²SCAN", "program": "The DFT code and BoltzTraP2 26.3.1", "known_error": "Its classing of a given order agreed with a second analysis for all 137 antiferromagnets in our tests, and r²SCAN overstated the largest splitting by 40% in the one metal that we set against photoemission (Yang et al., arXiv:2405.12575)."}, "notes": ["The remaining notes are on the crystal's structure and ground state.", "r²SCAN puts the magnetic metals Cr, Fe and Co too low in energy beside many of their compounds, so one that has been made can seem unstable, most of all where that element is among its competing phases.", "r²SCAN can give a metal moments that are too large, or that the real one lacks, and can choose the wrong order."], "structure": {"cell": {"a": 4.904, "b": 6.813, "c": 6.858}, "sites": [["Mo", "4a", 0, 0, 0], ["Mo", "4b", 0.25, 0.1242, 0.3696], ["Cr", "4b", 0.25, 0.3735, 0.118], ["Ga", "4b", 0.25, 0.2422, 0.7465]], "relaxed_in": "r²SCAN", "starting_structure": "a calculated one from the Open Quantum Materials Database"}, "values": {"is_altermagnet": true, "largest_spin_moment_within_a_sphere_μB": 1.75, "wave_type": "d", "mean_splitting_in_the_top_1_eV_of_filled_states_eV": 0.131, "mean_splitting_in_the_bottom_1_eV_of_empty_states_eV": 0.11, "largest_splitting_in_those_filled_states_eV": 0.537, "largest_spin_polarisation_of_a_current_percent": 7, "is_clearly_below_other_sorts_of_order": null, "best_other_order_less_best_altermagnet_meV_per_magnetic_atom": 36}, "ground_state": {"method": "r²SCAN", "program": "dft", "energy_above_hull_meV_per_atom": 99, "magnetic_order": "antiferromagnetic"}, "notes_on_the_results": {"notes": ["In the calculated order, spins are opposed in all of the Cr–Cr pairs at 3.00 Å. The real crystal's pattern can be another.", "It is an altermagnet, of d-wave type. No translation or inversion takes one spin's atoms to the other's, but a twofold rotation does. So the two spins' bands are split, with a sign that changes across two surfaces through Γ. Of the orders that were searched, the best that isn't an altermagnet lies 36 meV per Cr higher. That compares the best order of each sort on the structure and k-points of the search's rougher runs, and so leaves out what each gains by relaxing. An order that alternates from cell to cell is no altermagnet. For each of the 5 distinct ways to double the cell, the one that is most like this order was also run, with no atom moved from this order's own relaxed structure. The lowest of those, which alternates across the (100) planes, lies 42 meV per Cr higher. The energy that is given for the best other order counts the lowest of the doubled cells too.", "The splittings leave out spin–orbit coupling, and are between each band and the same band of the other spin at its k-point. A mean splitting is over a mesh of 1,009 k-points that is skewed to keep off the planes where symmetry allows no splitting. The largest splitting found in the top 1 eV of the filled states is 0.54 eV, between −0.85 and −0.31 eV from the Fermi level, at a point near k = (0.33, 0.5, 0.36). Bands are paired in order of energy, which understates a splitting where they cross. By BoltzTraP2, at 300 K and with one relaxation time for both spins, a current is polarised by up to 7%, one way roughly along [0 1 1] and the other way roughly along [0 1 −1]. Here k is in the reciprocal axes of the conventional cell."]}, "run_times": {"this_property": ["r²SCAN single point with band energies (8 atoms, 700 k-points, bands at 504 k-points, spin-polarised): 40 s on 16 vCPUs (AMD EPYC).", "BoltzTraP2, band interpolation and Boltzmann transport for one spin (8 atoms, 8 bands, 500 irreducible k-points): 3 s on 16 vCPUs (AMD EPYC).", "r²SCAN single point, 6 runs (spin-polarised): from 20 s (8 atoms, 432 k-points) to 99 s (16 atoms, 216 k-points) on 16 vCPUs (AMD EPYC), summing to 5.0 min.", "Together these used 91 vCPU-minutes."]}}